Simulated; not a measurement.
{"formula": "C13H8BBr9N6Pd", "space_group": "P-1", "property": "relaxed structure and formation energy", "method": {"name": "r²SCAN+rVV10", "program": "dft", "known_error": "On molecular and organic crystals with hydrogen in our tests, none with a Hubbard U, it put 14 formation energies 0.1 eV per atom below their measured enthalpies, and made volumes 5% too small, on average. Its competing phases and elements may have used any of our builds. Put on one zero, their energies agreed within 0.13 meV per atom in nine of ten, but about one magnetic run in fifty ended in another state."}, "notes": ["The hull is built from a list of measured and predicted phases of these elements, in the same method. Most of those were relaxed by a learned potential and then loosely by DFT, which in a few left the potential's cell as it was.", "In our tests the cohesive energies of 22 transition metals missed by 0.4 eV per atom on average, and a compound carries its elements' errors in proportion.", "The formation energy leaves out zero-point energy, which matters with so much hydrogen.", "The cohesive energy is relative to free atoms, and not to free molecules.", "An organic compound can lie far above the hull and still keep, since its bonds change only over high barriers.", "The groups are judged by their atoms' distances, and leave out bonds to metals.", "A label such as C1 counts that element's sites, in the structure's order.", "Our list of phases has no other structure of this formula, so none was compared.", "In a crystal of molecules, the gap in r²SCAN+rVV10 was typically 35 to 45% narrower than by G₀W₀ in our tests."], "values": {"formation_energy_eV_per_atom": 0.095, "energy_above_hull_meV_per_atom": 415, "cohesive_energy_eV_per_atom": 4.43, "band_gap_eV": 3.01, "gap_is_direct": true, "least_direct_gap_eV": 3.01, "density_g_per_cm3": 2.94, "volume_Å3_per_atom": 16.14, "magnetic_order": "none", "covalent_groups_of_non_metals_per_formula_unit": {"C9HBBr9N6": 1, "C4H7": 1}, "dimensions_of_bonding": 0, "is_polar": false, "nearest_neighbours_Å": {"C–H": 1.08, "B–H": 1.19, "C–N": 1.32, "C–C": 1.39, "C–Br": 1.85, "Pd–C": 2.11}, "neighbours": {"Pd": "3 C (2 at 2.11 and 1 at 2.13 Å) and 3 N (2 at 2.12 and 1 at 2.78 Å) [2 more N at 3.01 Å]", "B": "1 H at 1.19 Å and 3 N (2 at 1.54 and 1 at 1.55 Å)", "C1, C4, C8, C10, C12 and C13": "1 N at 1.32 to 1.35 Å, 1 C at 1.39 to 1.40 Å (N–C–C 109 to 112°) and 1 Br at 1.85 to 1.87 Å", "C2 and C6": "2 H at 1.08 to 1.09 Å (116° apart), 1 C at 1.42 Å and 1 Pd at 2.11 Å (C–C–Pd 71°)", "C3, C9 and C11": "2 C at 1.39 to 1.40 Å (103 to 104° apart) and 1 Br at 1.85 to 1.86 Å", "C5": "3 C (2 at 1.42 and 1 at 1.50 Å) and 1 Pd at 2.13 Å", "C7": "3 H (2 at 1.09 and 1 at 1.10 Å) and 1 C at 1.50 Å", "N1": "1 C at 1.32 Å, 1 N at 1.36 Å (C–N–N 106°) and 1 Pd at 2.78 Å", "N2, N4 and N6": "1 C at 1.34 to 1.35 Å, 1 N at 1.36 to 1.37 Å (C–N–N 109 to 110°) and 1 B at 1.54 to 1.55 Å", "N3 and N5": "1 C at 1.33 Å, 1 N at 1.36 to 1.37 Å (C–N–N 107°) and 1 Pd at 2.12 Å", "H1, H2, H3, H4, H5, H6 and H7": "1 C at 1.08 to 1.10 Å", "H8": "1 B at 1.19 Å", "Br1, Br2, Br3, Br4, Br5, Br6, Br7, Br8 and Br9": "1 C at 1.85 to 1.87 Å"}, "lowest_mixture_of_other_formulas": [{"formula": "(NH4)2PdBr6", "space_group": "P2_1/c", "share_of_atoms": 0.447, "formation_energy_eV_per_atom": -0.541, "structure_is_by_analogy": true}, {"formula": "C", "share_of_atoms": 0.342}, {"formula": "N2", "space_group": "P4_2/mnm", "share_of_atoms": 0.079, "formation_energy_eV_per_atom": -0.047, "structure_is_from": "the Materials Project"}, {"formula": "Br2", "share_of_atoms": 0.079}, {"formula": "BN", "space_group": "P6_3/mmc", "share_of_atoms": 0.053, "formation_energy_eV_per_atom": -1.409, "structure_is_from": "the Materials Project"}], "energy_above_that_mixture_meV_per_atom": 415}, "structure": {"cell": {"a": 10.136, "b": 10.27, "c": 12.521, "alpha": 102.07, "beta": 91.4, "gamma": 105.07}, "sites": [["Pd", "2i", 0.2207, 0.287, 0.166], ["B", "2i", 0.3092, 0.079, 0.3003], ["C", "2i", 0.0044, 0.8345, 0.6242], ["C", "2i", 0.0332, 0.2942, 0.0933], ["C", "2i", 0.0536, 0.9766, 0.6293], ["C", "2i", 0.058, 0.9734, 0.341], ["C", "2i", 0.1281, 0.426, 0.1075], ["C", "2i", 0.1854, 0.4835, 0.2169], ["C", "2i", 0.1835, 0.4853, 0.0131], ["C", "2i", 0.2422, 0.0153, 0.0046], ["C", "2i", 0.313, 0.915, 0.0037], ["C", "2i", 0.3488, 0.9268, 0.1135], ["C", "2i", 0.417, 0.5875, 0.6098], ["C", "2i", 0.4883, 0.7151, 0.5922], ["C", "2i", 0.4873, 0.5758, 0.7032], ["N", "2i", 0.1253, 0.1999, 0.3529], ["N", "2i", 0.164, 0.0806, 0.3323], ["N", "2i", 0.2356, 0.0825, 0.1066], ["N", "2i", 0.3014, 0.0267, 0.1743], ["N", "2i", 0.4057, 0.3148, 0.2619], ["N", "2i", 0.4061, 0.2271, 0.3301], ["H", "2i", -0.0017, 0.2329, 0.0111], ["H", "2i", 0.0347, 0.7281, 0.8431], ["H", "2i", 0.1229, 0.4665, 0.2846], ["H", "2i", 0.1327, 0.5641, 1.0017], ["H", "2i", 0.1642, 0.4063, 0.937], ["H", "2i", 0.2731, 0.5739, 0.234], ["H", "2i", 0.2931, 0.5361, 0.028], ["H", "2i", 0.3533, 0.0049, 0.3444], ["Br", "2i", 0.0681, 0.7911, 0.3117], ["Br", "2i", 0.0989, 0.6993, 0.594], ["Br", "2i", 0.1627, 0.0538, 0.8842], ["Br", "2i", 0.2264, 0.0751, 0.6028], ["Br", "2i", 0.2735, 0.4545, 0.5225], ["Br", "2i", 0.3525, 0.7944, 0.8842], ["Br", "2i", 0.4491, 0.8284, 0.1735], ["Br", "2i", 0.4355, 0.4386, 0.7818], ["Br", "2i", 0.4506, 0.7971, 0.4807]], "relaxed_in": "r²SCAN+rVV10", "before_relaxation": {"source": "a measured one from the Crystallography Open Database", "space_group": "P-1", "cell": {"a": 10.159, "b": 10.45, "c": 12.671, "alpha": 101.97, "beta": 92.48, "gamma": 104.98}, "sites": [["Pd", "2i", 0.2229, 0.2801, 0.1607], ["B", "2i", 0.3099, 0.0781, 0.3003], ["C", "2i", 0.0039, 0.8406, 0.6283], ["C", "2i", 0.0378, 0.28, 0.0795], ["C", "2i", 0.0505, 0.9781, 0.6318], ["C", "2i", 0.0605, 0.9735, 0.3392], ["C", "2i", 0.1276, 0.4116, 0.0961], ["C", "2i", 0.18, 0.4697, 0.2048], ["C", "2i", 0.187, 0.4705, 0.005], ["C", "2i", 0.2535, 0.0131, 0.0062], ["C", "2i", 0.3178, 0.9129, 0.0091], ["C", "2i", 0.3489, 0.9236, 0.1181], ["C", "2i", 0.4187, 0.5924, 0.607], ["C", "2i", 0.4881, 0.7179, 0.5922], ["C", "2i", 0.4889, 0.5802, 0.6989], ["N", "2i", 0.1248, 0.1961, 0.3493], ["N", "2i", 0.1648, 0.0788, 0.3289], ["N", "2i", 0.2431, 0.0806, 0.1049], ["N", "2i", 0.3039, 0.0247, 0.175], ["N", "2i", 0.4051, 0.3125, 0.2636], ["N", "2i", 0.406, 0.2233, 0.3301], ["H", "2i", 0.0162, 0.2267, 0.0036], ["H", "2i", 0.0426, 0.7297, 0.8784], ["H", "2i", 0.1118, 0.4765, 0.2577], ["H", "2i", 0.1328, 0.5282, 0.9844], ["H", "2i", 0.1856, 0.3967, 0.9425], ["H", "2i", 0.2596, 0.5512, 0.218], ["H", "2i", 0.2818, 0.5251, 0.0283], ["H", "2i", 0.344, 0.005, 0.34], ["Br", "2i", 0.0725, 0.7959, 0.3143], ["Br", "2i", 0.0992, 0.7083, 0.5993], ["Br", "2i", 0.1819, 0.0529, 0.883], ["Br", "2i", 0.2209, 0.0768, 0.6051], ["Br", "2i", 0.2741, 0.4625, 0.5188], ["Br", "2i", 0.3592, 0.7923, 0.8939], ["Br", "2i", 0.4403, 0.8235, 0.1817], ["Br", "2i", 0.4412, 0.4399, 0.7715], ["Br", "2i", 0.4491, 0.8013, 0.4829]]}}, "measured": ["Measured at 173 K: a = 10.159 Å, b = 10.450 Å, c = 12.671 Å, α = 101.97°, β = 92.48° and γ = 104.98° (Rheingold et al., Journal of the Chemical Society, Dalton Transactions, 2002; COD 7011451). The relaxed volume is 3.0% smaller. In the measured cell, the relaxed fractional coordinates put every atom but H within 0.22 Å of its measured place, and every H within 0.45 Å. A measured place of H is often rough, above all where it was found with X-rays, which hardly see H and put it too near the atom that it is bonded to."], "notes_on_the_results": {"notes": ["DFT reaches this structure both by itself and after a learned potential has taken the relaxation's first steps. No distortion of lower symmetry was looked for, except any that an order of spins or orbitals brings, so the crystal may be unstable against one.", "The strongest bonds, judged by their lengths, form separate PdBC₁₃N₆H₈Br₉ groups, and the shortest contact between those is H–H at 2.66 Å. Between atoms other than H it is N–Br at 3.01 Å.", "The formation energy is relative to fcc Pd (ferromagnetic in r²SCAN+rVV10, unlike the real metal; the moments lower that metal by about 10 meV per Pd atom), α-rhombohedral B, graphite, N₂ molecules, H₂ molecules and solid Br₂.", "No moments survive from a start with parallel spins.", "The band gap is direct, at the zone-boundary point k = (0.5, −0.5, 0). The valence bands are as high at the zone-boundary point k = (0, 0.5, 0), to within 0.01 eV. Here k is in the reciprocal axes of the conventional cell."]}, "run_times": {"relaxation_and_ground_state": ["The learned potential PET-MAD, first guess at the structure, which DFT may not use (76 atoms): 57 s on 4 vCPUs (AMD EPYC).", "r²SCAN+rVV10 single point, 2 runs (76 atoms, 8 k-points, spin-polarised): 35 to 48 s each on 16 vCPUs (Intel Xeon).", "r²SCAN+rVV10 relaxation, 3 runs (76 atoms): from 57 s (8 k-points, 11 steps) to 92 s (6 k-points, 9 steps) on 16 vCPUs (Intel Xeon), summing to 3.5 min.", "r²SCAN+rVV10 single point with band energies, 2 runs (76 atoms, 12 k-points): 56 s (bands at 53 k-points) and 57 s (bands at 46 k-points) on 16 vCPUs (Intel Xeon).", "Together these used 1.9 vCPU-hours."]}}